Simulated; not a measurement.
{"series": "N on O's site in MgO, at each charge, as a scatterer of heat", "what_changes": "the charge", "about": "These values are gathered from the members' own records, and the series may have further members that aren't given here. A pair of members is compared in the methods that have both. The methods disagree on it if two put it in opposite orders, each by more than any stated margin, and it's otherwise too close to tell if one is within that margin. Signs are counted likewise. A percentage is null where the mean size is within the margin. Agreement between methods doesn't show that they're right.", "quantities": [{"quantity": "the thermal resistivity that 1e20 defects per cm³ add at 300 K, in m K/kW", "methods_and_checks": ["Each value is from VASP's force constants in that method, our T-matrix for one defect, and phono3py's Boltzmann equation, with our own sum over the three lowest branches. HSE06 and PBEsol take part of their force constants from r²SCAN, so the three aren't independent. Scattering by free carriers is left out, and for dopants that give them the measured added resistivity is typically four times r²SCAN's. For other impurities r²SCAN's is typically off by a factor of 1.6, either way. Both missed our pass mark of 1.5. Defects nearly always lower the conductivity, so the tally of signs says little here."], "members": [{"member": "a charge of +1", "r²SCAN": 6.65, "HSE06": 6.39, "PBEsol": 10.6}, {"member": "a charge of 0", "r²SCAN": 4.41, "HSE06": 3.89}, {"member": "a charge of −1", "r²SCAN": 1.1, "HSE06": 1.14, "PBEsol": 1.26}], "agreement": {"all methods": {"on_each_member's_sign": {"agree": 3, "disagree": 0}, "on_each_pair's_order": {"agree": 3, "disagree": 0}}, "HSE06 against r²SCAN": {"on_each_member's_sign": {"agree": 3, "disagree": 0}, "on_each_pair's_order": {"agree": 3, "disagree": 0}, "mean_difference": -0.247, "mean_absolute_difference_as_percent_of_the_mean_size": 6.7, "mean_absolute_difference_in_changes_between_members_as_percent_of_their_mean_size": 10.1}, "PBEsol against r²SCAN": {"on_each_member's_sign": {"agree": 2, "disagree": 0}, "on_each_pair's_order": {"agree": 1, "disagree": 0}, "mean_difference": 2.05, "mean_absolute_difference_as_percent_of_the_mean_size": 53.0, "mean_absolute_difference_in_changes_between_members_as_percent_of_their_mean_size": 68.3}}}, {"quantity": "the fall in the conductivity, as a mean over directions, at 300 K with 1e20 defects per cm³, in per cent", "methods_and_checks": ["Each value is from VASP's force constants in that method, our T-matrix for one defect, and phono3py's Boltzmann equation, with our own sum over the three lowest branches. HSE06 and PBEsol take part of their force constants from r²SCAN, so the three aren't independent. Scattering by free carriers is left out, and for dopants that give them the measured added resistivity is typically four times r²SCAN's. For other impurities r²SCAN's is typically off by a factor of 1.6, either way. Both missed our pass mark of 1.5. Defects nearly always lower the conductivity, so the tally of signs says little here."], "members": [{"member": "a charge of +1", "r²SCAN": 25.1, "HSE06": 24.7, "PBEsol": 35.0}, {"member": "a charge of 0", "r²SCAN": 18.2, "HSE06": 16.6}, {"member": "a charge of −1", "r²SCAN": 5.2, "HSE06": 5.5, "PBEsol": 6.0}], "agreement": {"margin": 1.0, "all methods": {"on_each_member's_sign": {"agree": 3, "disagree": 0}, "on_each_pair's_order": {"agree": 3, "disagree": 0}}, "HSE06 against r²SCAN": {"on_each_member's_sign": {"agree": 3, "disagree": 0}, "on_each_pair's_order": {"agree": 3, "disagree": 0}, "mean_difference": -0.567, "mean_absolute_difference_as_percent_of_the_mean_size": 4.7, "mean_absolute_difference_in_changes_between_members_as_percent_of_their_mean_size": 9.5}, "PBEsol against r²SCAN": {"on_each_member's_sign": {"agree": 2, "disagree": 0}, "on_each_pair's_order": {"agree": 1, "disagree": 0}, "mean_difference": 5.35, "mean_absolute_difference_as_percent_of_the_mean_size": 35.3, "mean_absolute_difference_in_changes_between_members_as_percent_of_their_mean_size": 45.7}}}, {"quantity": "the guest's mean stiffness against being moved alone, as a change in per cent from that of the atom that it replaces", "methods_and_checks": ["Each value is from VASP's force constants in that method, our T-matrix for one defect, and phono3py's Boltzmann equation, with our own sum over the three lowest branches. HSE06 and PBEsol take part of their force constants from r²SCAN, so the three aren't independent. Scattering by free carriers is left out, and for dopants that give them the measured added resistivity is typically four times r²SCAN's. For other impurities r²SCAN's is typically off by a factor of 1.6, either way. Both missed our pass mark of 1.5."], "members": [{"member": "a charge of +1", "r²SCAN": -32.0, "HSE06": -35.0, "PBEsol": -22.0}, {"member": "a charge of 0", "r²SCAN": 11.0, "HSE06": 7.0}, {"member": "a charge of −1", "r²SCAN": 54.0, "HSE06": 55.0, "PBEsol": 55.0}], "agreement": {"margin": 2.0, "all methods": {"on_each_member's_sign": {"agree": 3, "disagree": 0}, "on_each_pair's_order": {"agree": 3, "disagree": 0}}, "HSE06 against r²SCAN": {"on_each_member's_sign": {"agree": 3, "disagree": 0}, "on_each_pair's_order": {"agree": 3, "disagree": 0}, "mean_difference": -2.0, "mean_absolute_difference_as_percent_of_the_mean_size": 8.2, "mean_absolute_difference_in_changes_between_members_as_percent_of_their_mean_size": 5.8}, "PBEsol against r²SCAN": {"on_each_member's_sign": {"agree": 2, "disagree": 0}, "on_each_pair's_order": {"agree": 1, "disagree": 0}, "mean_difference": 5.5, "mean_absolute_difference_as_percent_of_the_mean_size": 12.8, "mean_absolute_difference_in_changes_between_members_as_percent_of_their_mean_size": 10.5}}}]}